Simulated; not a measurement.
{"fragment": "PF", "formula": "PF", "face": "Rh(211)", "about": "Part of a network of reactions for the thermal atomic layer deposition of Rh on itself. The slab was cut from the crystal at rev-vdW-DF2's lattice (a = 3.811 Å), and is 8.4 Å thick, with its lowest 50% of atoms held. It has (111) terraces three atoms wide, between (100) steps. In rev-vdW-DF2's tests of this slab with Cl, CO and an adatom, a finer k-mesh than the energies' moved an energy of adsorption by up to 0.02 eV (1.3%), a wider cell (where the site was the same) by 0.006 eV (0.4%), and more held layers by 0.03 eV (1.7%), where the percentages are of those energies' mean size. The clean slab has no moment in rev-vdW-DF2, but r²SCAN+rVV10 has a magnetic state that is 2 meV an atom lower, which isn't used.", "method": "Plane-wave PAW DFT. rev-vdW-DF2 made the structures and vibrations, from starts that learned potentials proposed, and r²SCAN+rVV10, optB88-vdW and RPBE are single points on those structures. optB88-vdW is close kin to rev-vdW-DF2, so their agreement shows little, and RPBE has no dispersion, so it binds large fragments too weakly. A star marks what is adsorbed. Each fragment is alone in its cell on a clean face, where a film that grows is crowded and rough. Energies are electronic, with no zero-point energy unless they say so. The slab is Rh72, with its lowest 36 atoms held, in a cell of 1.07 nm² by 22.5 Å, with a dipole correction. Its k-mesh is 2×2 shifted for structures and 3×3 for energies, which are extrapolated from a Gaussian smearing of 0.2 eV. Each energy had a search for lower electronic states. rev-vdW-DF2's also tested for a magnet, and the other methods have spin only where it found one. Free molecules and solids were relaxed in rev-vdW-DF2 too, in cells and meshes of their own, and each method has one cutoff for them and the slab. Atoms count as bonded within 1.22 times the sum of their covalent radii plus 0.1 Å, and hollows of different stacking aren't told apart. Wavenumbers are with the slab held still, so by the reduced mass the stretch of a bond to one of its atoms is too low, by up to about half where that atom is much the lighter.", "search": "The learned potential PET-MAD relaxed 40 starts, which were made by docking it at random sites. It then tried 16 changes to the lowest. Another learned potential relaxed 48 more starts. DFT relaxed 2 of the proposed structures.", "known_errors": ["Against 9 binding energies of H, O and small molecules on Ru, Rh and Ir, derived from measurements, the mean absolute error was 0.33 eV (29% of the mean size) in rev-vdW-DF2, 0.49 (43%) in r²SCAN+rVV10, 0.33 (29%) in optB88-vdW and 0.29 (25%) in RPBE. In rev-vdW-DF2, all of them were too strong. RPBE's error is mostly that of NH₃ and two alkanes, which it binds too weakly or not at all. In rev-vdW-DF2, 7 differences between them of over 0.2 eV (0.61 on average) were 25% off, and 100% had the right sign. So rev-vdW-DF2 missed our pass mark (0.2 eV and 25%, with differences under 50% off and 85% right in sign). Trends between faces are barely tested. No measured case had a halogen, a precursor or a large ligand, or was on Mo or a compound.", "A random 75 early fragments were searched again, about three times as hard and from another seed. In rev-vdW-DF2 that found a state over 0.1 eV lower (3% of a mean formation energy) in 6 of them, by at most 0.8 eV. The larger ones among them had had about 50 to 65 starts on PET-MAD, where later ones have 112."], "first_starts_that_became_something_else_on_PET-MAD": {"F* + P*": 1}, "formation_energy_eV": {"reaction": "HF(g) + PH3(g) → PF* + 2 H2(g)", "rev-vdW-DF2": -3.35, "r²SCAN+rVV10": -3.74, "optB88-vdW": -3.22, "RPBE": -2.61, "range": "1.13 eV, 35% of their mean size (0.52 eV without RPBE)", "signs": "agree"}, "in_rev-vdW-DF2": {"bonded": "P to 5 Rh", "bonds_to_the_slab_Å": {"P2–Rh(s)": [2.29, 2.29, 2.3, 2.3, 2.98]}, "own_bonds_Å": {"F1–P2": 1.61}, "bader_charge_e": 0.06, "bader_charges_e": {"F1": -0.8, "P2": 0.85}, "work_function_eV": {"clean": 5.15, "with_it": 5.31}, "d_band_centre_of_the_bonded_atoms_when_clean_eV": -1.76, "largest_move_of_a_slab_atom_Å": 0.07, "wavenumbers_cm-1": "124 134 240 282 300 757", "poses_and_their_eV_above_it_on_the_structures_mesh": [["P to 5 Rh", 0.0], ["P to 3 Rh", 0.77]], "structure_Å": "F1 0.00 0.00 1.84; P2 -0.49 -0.60 0.43; Rh(s) -1.22 0.69 -1.33; Rh(s) 0.92 -1.06 -1.33; Rh(s) 1.25 1.53 -0.69; Rh(s) -2.69 -1.12 0.05; Rh(s) -0.56 -2.86 0.05"}, "run_times": ["a search for a fragment's poses with the learned potential PET-MAD (74 atoms): 127 s on 16 vCPUs (AMD EPYC).", "relaxations with a learned potential, and not DFT (74 atoms): 6 s on one shared H100.", "rev-vdW-DF2 relaxation of a slab, 3 runs (72 to 74 atoms): 34 to 128 s each on 16 vCPUs (AMD EPYC).", "rev-vdW-DF2 single point on a slab, with a search for lower electronic states, 3 runs (72 to 74 atoms): 15 to 1,100 s each on 16 vCPUs (AMD EPYC, Intel Xeon).", "r²SCAN+rVV10 single point on a slab, with a search for lower electronic states, 2 runs (72 to 74 atoms): 139 to 466 s each on 16 vCPUs (AMD EPYC, Intel Xeon).", "optB88-vdW single point on a slab, with a search for lower electronic states, 2 runs (72 to 74 atoms): 33 to 156 s each on 16 vCPUs (AMD EPYC, Intel Xeon).", "RPBE single point on a slab, with a search for lower electronic states, 2 runs (72 to 74 atoms): 38 to 39 s each on 16 vCPUs (AMD EPYC).", "rev-vdW-DF2 force constants of an adsorbate by finite differences in the DFT code (74 atoms): 222 s on 16 vCPUs (Intel Xeon)."]}